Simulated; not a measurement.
{"formula": "Co4Nb2O9", "space_group": "P-3c1", "property": "altermagnetism and spin splitting", "method": {"name": "r²SCAN+U (U = 2.3 eV on Co)", "program": "dft", "known_error": "Its classing of a given order agreed with a second analysis for all 137 antiferromagnets in our tests, so it is as sure as the calculated order and structure."}, "notes": ["These values belong to the calculated collinear order, which may well not be the real one, and another order would have others.", "The remaining notes are on the crystal's structure and ground state.", "In our tests on oxides, the gap in r²SCAN with a U missed measured ones by 0.5 eV on average, and was about as often too wide as too narrow.", "r²SCAN+U can choose the wrong magnetic order, or give one to a crystal that really has none."], "structure": {"cell": {"a": 5.183, "c": 14.096}, "sites": [["Co", "4d", "1/3", "2/3", 0.0158], ["Co", "4d", "1/3", "2/3", 0.3056], ["Nb", "4c", 0, 0, 0.1415], ["O", "6f", 0.2874, 0, 0.25], ["O", "12g", 0.023, 0.3421, 0.9158]], "relaxed_in": "r²SCAN+U (U = 2.3 eV on Co)", "starting_structure": "a measured one from the Crystallography Open Database"}, "values": {"is_altermagnet": false, "largest_spin_moment_within_a_sphere_μB": 2.59, "best_other_order_less_best_altermagnet_meV_per_magnetic_atom": -1.0}, "measured": ["Measured: ordered moment 2.52 μB (trigonal, for Co, neutron diffraction).", "Measured: ordered moment 2.32 μB (trigonal, for Co, neutron diffraction)."], "ground_state": {"method": "r²SCAN+U", "program": "dft", "energy_above_hull_meV_per_atom": 1, "magnetic_order": "antiferromagnetic"}, "notes_on_the_results": {"notes": ["In the calculated order, spins are parallel out to 2.96 Å, and opposed in all of the Co1–Co1 pairs at 3.03 Å and in all of the Co2–Co2 pairs at 3.38 Å. An element's sites are numbered as they come in the structure. The real crystal's pattern can be another.", "It isn't an altermagnet, since an inversion takes one spin's atoms to the other's, which makes the two spins' bands the same at every k-point. Of the orders that were searched, the best altermagnet lies 1 meV per Co higher. That compares the best order of each sort on the structure and k-points of the search's rougher runs, and so leaves out what each gains by relaxing."]}}